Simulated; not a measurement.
{"formula": "TlSrMoF6", "space_group": "P-31c", "property": "refractive index and optical absorption", "method": {"name": "r²SCAN+U by independent particles, moved to HSE06's gap, without excitons, local fields, phonons or spin–orbit coupling", "program": "dft", "known_error": "We have no test on magnets, and in our tests on 54 other crystals with direct gaps over 1.2 eV, it missed the refractive index measured below the gap by 3% on average."}, "notes": ["In a magnet one shift for all transitions is crude, and those within an ion's own shell, which colour many such crystals, are missing. With Tl, spin–orbit coupling could lower the edge by anything from almost nothing to about 1.2 eV, and no value from this spectrum is corrected for that. If p, d or f levels of Tl form a band edge, spin–orbit coupling mixes them, which can brighten a weak or forbidden transition, though not one that parity forbids, and can shrink the spread between polarisations.", "Spin–orbit coupling, which is left out, may change the gap and this spectrum.", "The onsets share the error of HSE06's gap. In our one test on a magnet of a 4d or 5d metal HSE06's gap was about 2 eV wider than the measured one, and in 44 magnetic insulators of 3d metals it missed by 0.7 eV on average.", "The remaining notes are on the crystal's structure and ground state.", "The gap in r²SCAN+U may be too narrow, but a U on Mo or W can also open a gap in a crystal that is really a metal.", "r²SCAN+U can choose the wrong magnetic order, or give one to a crystal that really has none."], "caution": "The crystal's structure or ground state is in some doubt; see the notes after the results.", "structure": {"cell": {"a": 6.209, "c": 10.471}, "sites": [["Tl", "2b", 0, 0, 0], ["Sr", "2c", "1/3", "2/3", 0.25], ["Mo", "2d", "2/3", "1/3", 0.25], ["F", "12i", 0.0422, 0.3916, 0.6453]], "relaxed_in": "r²SCAN+U (U = 2.7 eV on Mo)", "starting_structure": "a calculated one from the Alexandria database"}, "values": {"refractive_index_at_long_wavelengths": 1.59, "electronic_permittivity": 2.54, "refractive_index_at_589_nm": 1.62, "refractive_index_at_589_nm_by_polarisation": {"across c": 1.63, "along c": 1.6}, "birefringence_at_long_wavelengths": 0.023, "birefringence_at_589_nm": 0.023, "abbe_number": 35, "onset_of_direct_absorption_at_1_per_μm_eV": 4.25, "onset_above_band_gap_eV": 0.26, "onset_of_direct_absorption_at_10_per_μm_eV": 5.98, "direct_absorption_at_589_nm_per_μm": 0, "efficiency_of_an_ideal_solar_cell_0.5_μm_thick_by_direct_absorption_percent": 0.0}, "ground_state": {"method": "r²SCAN+U", "program": "dft", "energy_above_hull_meV_per_atom": 66, "magnetic_order": "ferromagnetic", "kind_of_order_is_decided_in_this_method": false}, "notes_on_the_results": {"notes": ["Every transition is moved up by 0.04 eV, which makes the least direct gap 4.09 eV, as in HSE06. The band gap in HSE06 is 3.99 eV, and without phonons nothing is absorbed between the two.", "The transition across r²SCAN+U's least direct gap, at Γ, is weak: its Kane energy 2|p|²/m is 0.13 eV, as a mean over polarisations (0.19 across c and 0.00 along c). That is summed over the 2 transitions within about 0.03 eV of the lowest. The first transition at that point whose mean Kane energy is 1 eV or more lies 1.42 eV higher.", "Some polarisation reaches 1 per μm at 4.20 eV, and at 4.50 eV all of them do, a spread of 0.31 eV. By axis, it is first reached at 4.20 eV across c and 4.50 eV along c.", "Up to 11 eV, the mean ε₂, smoothed by 0.1 eV, has peaks of 0.23 at 4.7 eV, 2.3 at 6.7 eV and 3.2 at 8.8 eV.", "The remaining notes are on the crystal's structure and ground state.", "The magnetic order is undecided, since the lowest states are too close to rank with confidence.", "The gap depends on the order: in r²SCAN+U and on the same k-points, another state, with opposed spins and no net moment, has a gap that is 0.16 eV wider."]}, "run_times": {"this_property": ["HSE06 single point with band energies (18 atoms, 18 k-points, bands at 3 k-points, spin-polarised): 76 s on 16 vCPUs (Intel Xeon).", "PBEsol+U single point (18 atoms, 12 k-points, spin-polarised): 10 s on 4 vCPUs (Intel Xeon).", "HSE06 single point (18 atoms, 18 k-points, spin-polarised): 21 s on 16 vCPUs (Intel Xeon).", "r²SCAN+U single point with independent-particle optics (18 atoms, 144 k-points, 170 bands, k·p interpolation between the k-points, spin-polarised): 52 s on 16 vCPUs (Intel Xeon).", "r²SCAN+U single point with independent-particle optics (18 atoms, 144 k-points, 1 k-point for the optics, 57 empty bands, spin-polarised): 37 s on 16 vCPUs (Intel Xeon).", "Together these used 50 vCPU-minutes."]}}